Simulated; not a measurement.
{"formula": "PrHo3S6", "space_group": "P2_1/m", "property": "point defect", "of": {"defect": "Mg on Pr's site"}, "method": {"name": "DD-RSH-CAM supercell at one k-point, with the atoms held where r²SCAN left them after a search in PBEsol, and corrected for its size", "program": "VASP 6.6.1, with our DFT code for the band gap and the permittivities, and pydefect 0.10.1 for the correction", "known_error": "Four deep acceptors' levels were 0.4 to 1.2 eV deeper than measured."}, "notes": ["Charges from +1 to −1 were calculated, in a supercell of 60 atoms whose images lie 11.0 Å apart. There, at one mean-value k-point, away from Γ, VASP relaxed ten defect structures with PBEsol, and then, with r²SCAN, the best at each charge that the defect held. A relaxation stops, often at its first step in the second functional, once it is predicted to gain under 4 meV more in the first or 8 meV in the second, and that gain is counted. One that runs out of steps may have up to 50 meV left. The size correction (after Kumagai and Oba) uses a static permittivity of 14.3 to 17.0 by axis.", "This Mg has no valence electron left to give once the defect's charge is −1, so at +1 the further holes are on the host's atoms. Only the nearest neighbours are listed, so longer bonds may be left out.", "The remaining notes are on the crystal's structure and ground state.", "Pr and Ho are calculated as trivalent, with their 4f electrons held in the core, so those moments and levels are left out. Their PAW files are pslibrary's, regenerated with an added f projector that was set by agreement with VASP.", "The gap in r²SCAN is typically 20 to 30% too narrow, by our tests."], "structure": {"cell": {"a": 11.043, "b": 3.979, "c": 11.321, "beta": 108.8}, "sites": [["Pr", "2e", 0.0497, 0.25, 0.1954], ["Ho", "2e", 0.1615, 0.25, 0.5871], ["Ho", "2e", 0.4421, 0.25, 0.3328], ["Ho", "2e", 0.6797, 0.25, 0.0019], ["S", "2e", 0.1195, 0.25, 0.9635], ["S", "2e", 0.3943, 0.25, 0.558], ["S", "2e", 0.4778, 0.25, 0.1115], ["S", "2e", 0.7332, 0.25, 0.7715], ["S", "2e", 0.8024, 0.25, 0.2514], ["S", "2e", 0.918, 0.25, 0.5928]], "relaxed_in": "r²SCAN", "starting_structure": "a calculated one from the Materials Project"}, "values": {"host_band_gap_eV": 2.09, "stable_charges": [1, -1], "transition_levels": [{"charges": "+1/-1", "above_valence_band_eV": 0.8, "below_conduction_band_eV": 1.29}]}, "ground_state": {"method": "r²SCAN", "program": "our DFT code", "energy_above_hull_meV_per_atom": 0, "magnetic_order_without_4f_moments": "none"}, "notes_on_the_results": {"notes": ["VASP then ran DD-RSH-CAM on three of the defect's structures and on the perfect cell, with the atoms held. Those are the states that were stable in r²SCAN or might become so, and the hybrid hasn't tested any other charge. The valence-band top is the perfect cell's highest level, moved by r²SCAN's step from its k-point to the true top, and the gap of 2.1 eV is DD-RSH-CAM's by our DFT code. The 4f electrons of Pr and Ho are held in the core, so any band edge, level or trapping that they would bring is left out. DD-RSH-CAM's share of exact exchange falls from 100% at short range to 16% at long range, which is the inverse of the crystal's electronic permittivity, and is half way between at 0.4 Å.", "As the Fermi level rises through the gap, the defect's charge goes from +1 to −1. (+1/−1) lies 0.80 eV above the valence-band top and 1.29 eV below the conduction-band bottom. It takes more than one electron at once (negative U), and there the charge 0 lies 0.44 eV higher.", "Counting from the valence-band top, the study from r²SCAN's energies, in HSE06's gap of 1.8 eV, has (+1/−1) at 0.47 eV. That puts (+1/−1) 1.32 eV below HSE06's conduction-band bottom.", "At a charge of −1, it has 4 S at 2.51 to 2.83 Å, where Pr had 8 S at 2.92 to 3.05 Å (of which 4 S are now 3.40 to 3.61 Å away), and lies 0.7 Å off the site. At a charge of +1, it has 5 S at 2.47 to 3.12 Å, where Pr had 8 S at 2.92 to 3.05 Å (of which 3 S are now 3.29 to 3.99 Å away), and lies 0.8 Å off the site, and one S atom has moved 1.2 Å towards the defect's site, and two S have formed a bond of 2.11 Å."]}, "run_times": {"this_property": ["Our DFT code, r²SCAN DFPT permittivity and Born charges with their ground state (20 atoms, 48 k-points, 336-point k-mesh for the field's response in a reduced basis): 8.5 min on 16 vCPUs (AMD EPYC).", "Our DFT code, RPA@r²SCAN dielectric matrix at one q-point with its ground state (20 atoms, 2 k-points, 1,964 empty bands, 150 eV screening cutoff): 3.3 min on 16 vCPUs (Intel Xeon).", "Our DFT code, DD-RSH-CAM single point (20 atoms, 36 k-points): 17 min on 32 vCPUs (Intel Xeon).", "Our DFT code, r²SCAN single point (20 atoms, 20 k-points): 22 s on 4 vCPUs (Intel Xeon).", "Our DFT code, HSE06 single point (20 atoms, 36 k-points): 8.8 min on 32 vCPUs (Intel Xeon).", "Our DFT code, r²SCAN single point with band energies (20 atoms, 48 k-points, bands at 4 k-points): 11 s on 16 vCPUs (Intel Xeon).", "Our DFT code, r²SCAN DFPT Γ-point phonons, permittivity and Born charges with their ground state (20 atoms, 48 k-points, 336-point k-mesh for the field's response in a reduced basis): 14 min on 16 vCPUs (AMD EPYC).", "pydefect, finite-size charge corrections, 20 runs: 2 to 3 s each on 4 vCPUs, summing to 48 s.", "Its runs, timed or not, include those on the perfect crystal, and the semilocal search for the defect's structures."]}}